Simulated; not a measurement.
{"property": "core-level binding energies and their shifts (XPS)", "surface": "Ir(111), with a quarter layer of O in fcc hollows (2×2)", "species": "CH2 (methylene), after a reaction on the surface. It is split into CH (bonded to the surface's Ir and O) and H (bonded to the surface's Ir). Within the adsorbate 1 C–H bond opened. Within the slab 2 Ir–O bonds opened.", "structure_from": "r²SCAN+rVV10 in our DFT code relaxed it, after a search with a learned potential. That search was for the whole adsorbate and met this product on the way, so other products may lie lower, and the barrier to it wasn't calculated. In that functional it lies at -4.57 eV from the clean slab and the free adsorbate.", "series": ["Core levels of the products of the adsorption of CHx on Ir(111), with a quarter layer of O in fcc hollows (2×2), changing the number of H"], "slab": "The slab was cut from the bulk crystal, with 4 atomic layers. The lowest 2 are held at the bulk's places. Here its cell has 64 Ir, 4 O, C and 2 H in all, on 1.02 nm², which makes 0.98 of the added species per nm².", "definition": "A binding energy is the energy that takes one electron out of that atom's core shell, with the other electrons relaxed and the nuclei held, as in the main line of an X-ray photoelectron spectrum (XPS). It counts from the Fermi level. For a shift from a gas, the clean face's work function is added. A shift is this line less the other, so that a positive one is a higher binding energy. Its initial-state part is the change in the depth of the shell's Kohn–Sham level without a hole, and its final-state part is the rest, which is negative where the hole is better screened. Satellites, multiplets and vibrations are left out.", "method": "Plane-wave PAW DFT in VASP 6.6.1, in r²SCAN, RPBE and PBEsol, all on that one structure, with a cutoff of 450 eV, real-space projectors, Gaussian smearing of 0.15 eV, a shifted 3×3 mesh, and the Coulomb kernel cut off across the vacuum. The PAW files are Ir, O, C and H. Each energy is the difference of two self-consistent total energies, with and without the hole (ΔSCF). The hole is spherical and has no spin, and the rest of the core is frozen. The runs have no spin. The electron goes to the Fermi level. Our own classical correction, for a charge and its mirror image with the calculated dipole, takes out the repulsion of the hole's periodic images. Charges are Bader's, from critic2, and count the hole's own. They're only a rough guide to a shift, since a hole makes its atom's basin swell, and the border between two atoms of one element moves easily. So a species' gain of Bader electrons overstates what the hole draws from the slab, most of all where its atom is bonded to the surface. A bond here is a distance within about 0.4 Å of the sum of two covalent radii.", "scale": "The calculation gives only differences, so each functional is made to match one measured line of each element, which no shift depends on: C 1s at 290.84 eV in CH4 gas (as given by Wang and Chong, 2025); Ir 4f7/2 at 60.8 eV from the Fermi level in iridium (as given by the X-Ray Data Booklet); O 1s at 539.9 eV in H2O gas (as given by Ozaki et al., 2016).", "known_errors": "Our lab check was on faces of metals, clean and with atoms or small molecules. r²SCAN missed 19 measured shifts of the substrate's own top atoms by 0.07 eV on average, or 20% of their mean size (RPBE by 0.06 eV and PBEsol by 0.06 eV), and by 0.1 at most, and had the right sign in 15 of the 15 of 0.2 eV or more. It missed 34 binding energies by 0.20 eV on average, or 0.05% (RPBE by 0.26 eV and PBEsol by 0.27 eV), and by 0.7 at most. In a change of those from one species or surface to another it missed by 0.29 eV, or 23% of the changes' mean size. That met our own marks. On the molecules by which we chose the PAW files, r²SCAN's shifts differed on average from those of all-electron PySCF, whose whole core relaxes, by 0.05 eV for C (1%; 10 molecules; 0.03 eV in the final-state part alone) and 0.03 eV for O (2%; 8 molecules; 0.05 eV in the final-state part alone). No all-electron calculation has tested the frozen core of Ir. In tests on Al, Cu or Ru, a line moved by 0.02 eV on average and 0.07 at most with the holes twice as far apart, at the same coverage (6 holes, in PBEsol); by 0.01 eV on average and 0.02 at most with a finer k-mesh (6 holes, in PBEsol); by 0.04 eV on average and 0.14 at most with a cutoff of 600 eV and exact projectors (6 holes, in r²SCAN). At the top of a tall species the holes' distance moved one by 0.11 eV. No thicker slab of a metal was tested. No shift of a surface species from a free molecule was checked against measurements, and such a one also has the error of the face's vacuum level. The lines are for this coverage, and include the field of the species in the other cells. In three PBEsol tests outside metals, a quarter of the coverage moved a line by 0.14 to 0.37 eV, or 14 to 27% of the species' change to the vacuum level. A line also depends on its structure: bonds 0.02 Å shorter moved one molecule's Hf 4f by 0.22 eV.", "substrate": {"about": "Its own lines are of a hole in a supercell of 64 atoms of the bulk crystal, at the slab's calculated lattice. The scales' crystals have lattices of their own, so even a pure metal's line can differ a little from the one that sets its scale.", "binding_energy_eV": {"Ir 4f7/2": {"r²SCAN": 60.81, "RPBE": 60.81, "PBEsol": 60.81}}, "clean_face's_work_function_eV": {"r²SCAN": 5.71, "RPBE": 5.47, "PBEsol": 5.73}, "work_function_with_the_species_in_r²SCAN_eV": 5.52}, "lines": [{"line": "C 1s", "atom": "C1", "which_is": "C in CH, bonded to H, and to O and Ir of the surface", "atoms_like_it_with_itself": 1, "bond_lengths_ang": {"H": [1.1], "surface O": [1.25], "surface Ir": [1.96]}, "height_over_the_clean_face's_outermost_heavy_atom_ang": 0.7, "binding_energy_eV": {"r²SCAN": 285.2, "RPBE": 285.13, "PBEsol": 285.26}, "shifts": [{"from": "free CH4's C bonded to 4 H", "eV": {"r²SCAN": 0.07, "RPBE": -0.24, "PBEsol": 0.16}, "initial-state_part_in_r²SCAN_eV": 4.62, "final-state_part_in_r²SCAN_eV": -4.55}], "in_r²SCAN": {"bader_charge_without_and_with_the_hole_e": [0.73, -0.16], "species'_gain_of_bader_electrons_with_the_hole": 1.58, "correction_for_the_hole's_images_already_included_eV": 0.0}}, {"line": "Ir 4f7/2", "atom": "Ir2", "which_is": "surface Ir bonded to 9 Ir, and to C of the species", "atoms_like_it_with_itself": 1, "bond_lengths_ang": {"Ir": "2.68 to 2.81", "species C": [1.96]}, "height_over_the_clean_face's_outermost_heavy_atom_ang": -1.1, "binding_energy_eV": {"r²SCAN": 60.77, "RPBE": 60.76, "PBEsol": 60.74}, "shifts": [{"from": "the substrate's own line", "eV": {"r²SCAN": -0.04, "RPBE": -0.05, "PBEsol": -0.07}, "initial-state_part_in_r²SCAN_eV": -0.28, "final-state_part_in_r²SCAN_eV": 0.24}], "in_r²SCAN": {"bader_charge_without_and_with_the_hole_e": [0.07, -0.1], "correction_for_the_hole's_images_already_included_eV": 0.0}}, {"line": "O 1s", "atom": "O3", "which_is": "surface O bonded to Ir, and to C of the species", "atoms_like_it_with_itself": 1, "bond_lengths_ang": {"Ir": [2.17], "species C": [1.25]}, "height_over_the_clean_face's_outermost_heavy_atom_ang": 0.8, "binding_energy_eV": {"r²SCAN": 530.92, "RPBE": 530.97, "PBEsol": 531.1}, "in_r²SCAN": {"bader_charge_without_and_with_the_hole_e": [-1.07, -0.72], "correction_for_the_hole's_images_already_included_eV": -0.01}}, {"line": "Ir 4f7/2", "atom": "Ir4", "which_is": "surface Ir bonded to H and 9 Ir", "atoms_like_it_with_itself": 1, "bond_lengths_ang": {"H": [1.59], "Ir": "2.69 to 2.74"}, "height_over_the_clean_face's_outermost_heavy_atom_ang": -1.2, "binding_energy_eV": {"r²SCAN": 60.43, "RPBE": 60.44, "PBEsol": 60.42}, "shifts": [{"from": "the substrate's own line", "eV": {"r²SCAN": -0.38, "RPBE": -0.37, "PBEsol": -0.39}, "initial-state_part_in_r²SCAN_eV": -0.56, "final-state_part_in_r²SCAN_eV": 0.18}], "in_r²SCAN": {"bader_charge_without_and_with_the_hole_e": [0.0, -0.19], "correction_for_the_hole's_images_already_included_eV": 0.0}}], "agreement_of_the_functionals": {"shifts_whose_sign_they_agree_on": 1, "shifts_whose_sign_they_disagree_on": 1, "other_shifts_within_0.1_eV_of_zero_in_one_or_more": 1, "their_mean_span": "0.15 eV, or 93% of the shifts' mean size"}, "clean_face's_top_atoms'_binding_energies_in_r²SCAN_eV": ["O bonded to 3 Ir, 0.0 Å deep: 530.22", "Ir bonded to O and 9 Ir, 1.2 Å deep: 60.71", "Ir bonded to 9 Ir, 1.3 Å deep: 60.08", "Ir bonded to 12 Ir, 3.4 Å deep: 60.88"], "structure": {"about": "In Å, with z along the outward normal. The atoms with lines are numbered, and the rest of the species and the slab's nearest atoms follow.", "cell_ang": [[10.844, 0.0, 0.0], [-5.422, 9.391, 0.0], [0.0, 0.0, 20.0]], "atoms": ["C1 0.00 0.00 0.00", "Ir2 -0.48 0.62 -1.79", "O3 0.62 -1.08 0.15", "Ir4 -1.88 -1.74 -1.91", "H -0.27 0.55 0.92", "H -1.99 -1.82 -0.33", "Ir 0.85 -1.74 -1.90", "Ir -1.86 2.91 -1.87", "Ir 0.85 2.94 -1.95", "Ir -1.86 -3.28 -4.12", "Ir -0.52 -0.93 -4.10", "Ir -3.21 -0.94 -4.12", "Ir -3.28 -4.06 -1.88", "Ir -3.19 0.67 -1.89", "Ir -4.59 -1.79 -1.88", "Ir -0.47 -4.08 -1.88", "Ir 2.25 0.66 -1.98", "Ir 0.83 1.40 -4.12", "Ir -1.87 1.41 -4.10", "O -4.58 -0.18 -0.66", "O -1.88 -4.86 -0.64"]}, "run_times": ["the ground state of a slab in VASP, in PBEsol and then RPBE and then r²SCAN (71 atoms): 4,284 s on 16 vCPUs (AMD EPYC).", "a core hole of a slab in VASP, in PBEsol and then RPBE and then r²SCAN, 4 runs (71 atoms): 1,928 to 2,820 s each on 16 vCPUs (AMD EPYC, Intel Xeon)."]}